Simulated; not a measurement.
{"material": "amorphous Zr₄₄Ge₃₇Hf₁₉ oxide", "family": "optical oxide films and glasses", "design": {"base": "Zr", "second": "Hf", "second_percent": 19, "third": "Ge", "third_percent": 37, "fourth": null, "fourth_percent": 0}, "nominal_atomic_percent": {"Ge": 12.33, "Hf": 6.33, "O": 66.67, "Zr": 14.67}, "method": "One cell of this glass, which learned potentials quenched from the melt and DFT then relaxed. One cell's values scatter about the glass's. Springs kept the hot anions from pairing. So fast a quench leaves more disorder than a real glass has, and the composition may really crystallise or unmix. VASP then calculated the cells in r²SCAN+rVV10 at one k-point, without spin. A cell counts as relaxed if no force is over 0.15 eV/Å. A learned potential proposes how the ions follow a strain or a field, and directions in which it slides are pinned. That can leave one cell's modulus a fifth too high. The moduli are Voigt's averages, an upper bound. Neighbours are counted within 1.32 times the cation's usual distance to its three nearest anions, and their means are over the cations. The mean bond length averages each kind of bond's median. The formation energy is from the elements' crystals and molecules, whose runs had their own cutoff and k-meshes, with no correction. The electrons' responses are plain r²SCAN's. The spectrum is of independent electrons on a finer mesh, with the empty bands raised by HSE06's shift. Tauc's line is fitted where α is 30,000 to 200,000 per cm, and no gap is given where it ends well below the cells' lowest transitions. The index is at 633 nm, from ε∞ in a finite field, with that spectrum's dispersion.", "check_against_measurements": {"summary": "Against measurements on dense films and bulk glasses of oxides and oxynitrides, this method's mean error, and its root-mean-square error in a change, were: density 1% low and 5% (45 cases); Young's modulus 18% low and 21% (29 cases); index 1% high and 3% (34 cases); dielectric constant κ 3% low and 37% (76 cases); Tauc gap 13% low and 23% (31 cases, and 1 with no value). Over amorphous materials of all sorts, they were 1% high and 2% for 50 bond lengths, and 1% high and 13% for 53 coordination numbers. No formation energy or thermal conductivity was compared.", "properties": {"density": {"bar": "met", "least_change_taken_as_resolved": "12%"}, "Young's modulus": {"bar": "missed, with an error in a change of 21% (23% among films), against a bar of 11% and 64% for predicting no change", "least_change_taken_as_resolved": "26%"}, "refractive index": {"bar": "missed, with an error in a change of 4.1% among films, against a bar of 3.5% and 19% for predicting no change", "least_change_taken_as_resolved": "7%"}, "dielectric constant κ": {"bar": "missed, with an error in a change of 37% (45% among films), against a bar of 15% and 90% for predicting no change", "least_change_taken_as_resolved": "57%"}, "Tauc gap": {"bar": "missed, with an error in a change of 23%, against a bar of 9% and 39% for predicting no change", "least_change_taken_as_resolved": "26%"}, "mean bond length": {"bar": "missed, with an error in a change of 2.7% among films, against a bar of 2% and 22% for predicting no change", "least_change_taken_as_resolved": "4%"}, "mean coordination number": {"bar": "missed, with an error in a change of 13% (15% among films), against a bar of 10% and 69% for predicting no change", "least_change_taken_as_resolved": "17%"}}}, "known_limit": "In the comparison with measurements, five of nine films with much La or Zr had a calculated κ of 1.6 to 1.8 times the measured one, though two of LaLuO₃ had a third too little. So a rise in κ that comes from adding either may not be real.", "atoms_in_the_cell": {"Ge": 12, "Hf": 7, "O": 66, "Zr": 14}, "density_g_per_cm3": 5.698, "youngs_modulus_gpa": 94.642, "mean_coordination": 5.485, "mean_bond_length_angstrom": 2.022, "formation_energy_ev_per_atom": -2.96, "static_dielectric_constant": 13.93, "refractive_index": 1.984, "tauc_gap_ev": 5.358, "bulk_modulus_gpa": 76.774, "shear_modulus_gpa": 36.554, "electronic_dielectric_constant": 3.823, "hse06_gap_between_levels_at_gamma_ev": 5.003, "failures": [], "structure_from_the_learned_potential": {"cubic_cell_side_angstrom": 10.95, "positions_angstrom": {"Ge": [[5.504, 5.95, 3.021], [7.598, 6.736, 0.939], [1.413, 0.774, 2.789], [9.103, 3.789, 8.938], [0.401, 1.399, 5.584], [9.836, 9.044, 6.856], [5.836, 0.295, 9.162], [3.354, 5.061, 0.946], [5.091, 8.475, 10.541], [6.574, 6.783, 5.77], [0.465, 10.47, 9.246], [2.904, 5.763, 6.049]], "Hf": [[5.904, 3.764, 7.351], [6.123, 3.491, 10.714], [8.421, 8.913, 9.823], [2.892, 4.293, 8.723], [6.58, 0.459, 1.391], [4.089, 9.987, 3.822], [1.178, 8.256, 2.479]], "O": [[9.625, 5.685, 5.716], [5.487, 10.172, 10.672], [0.788, 6.782, 9.155], [6.379, 4.424, 3.172], [10.789, 7.851, 6.049], [5.607, 1.525, 2.821], [1.127, 7.438, 0.668], [6.044, 1.574, 7.83], [8.588, 6.128, 2.377], [10.125, 8.624, 2.953], [7.819, 7.591, 4.733], [5.524, 9.069, 5.081], [1.827, 9.448, 8.982], [8.262, 2.793, 3.819], [0.411, 3.067, 4.962], [1.027, 0.975, 9.958], [10.062, 4.17, 0.834], [4.84, 2.66, 5.801], [10.0, 4.564, 3.554], [0.972, 10.282, 1.81], [3.188, 2.433, 8.355], [9.213, 7.97, 8.139], [4.967, 4.115, 9.158], [1.122, 4.04, 9.913], [5.779, 9.927, 2.654], [1.732, 1.187, 6.598], [4.256, 8.087, 9.003], [8.153, 10.819, 2.813], [0.333, 0.381, 4.153], [9.046, 7.446, 0.194], [4.493, 10.613, 8.152], [6.696, 7.72, 10.447], [5.21, 6.439, 4.671], [3.91, 5.958, 2.32], [1.666, 4.859, 1.427], [0.698, 6.498, 3.397], [10.064, 1.24, 1.323], [10.252, 9.726, 10.377], [3.058, 0.636, 3.252], [7.387, 10.443, 8.588], [9.703, 1.574, 6.194], [3.622, 10.419, 5.776], [7.241, 5.047, 0.521], [5.918, 1.476, 10.485], [6.966, 5.187, 6.345], [4.093, 4.947, 7.063], [1.573, 5.252, 7.198], [6.282, 7.214, 2.048], [9.617, 2.342, 9.687], [6.122, 7.723, 7.145], [8.608, 9.914, 5.943], [7.43, 2.493, 1.151], [3.696, 8.225, 0.578], [9.621, 5.431, 9.378], [2.813, 8.615, 3.438], [2.561, 4.906, 4.585], [9.943, 4.013, 7.41], [4.406, 3.711, 0.783], [7.541, 2.798, 6.27], [6.765, 0.531, 5.184], [10.459, 10.464, 7.736], [1.252, 2.435, 2.193], [3.075, 7.469, 6.336], [3.118, 5.766, 10.281], [7.365, 3.746, 8.93], [7.996, 10.203, 0.396]], "Zr": [[9.337, 3.628, 5.414], [0.186, 2.414, 0.098], [2.385, 7.829, 9.954], [0.189, 5.675, 10.841], [7.856, 0.811, 6.823], [7.249, 9.652, 4.236], [3.733, 1.222, 6.876], [10.599, 6.088, 7.534], [6.274, 2.513, 4.287], [9.699, 6.755, 3.972], [1.089, 4.352, 3.375], [9.706, 10.323, 1.569], [8.42, 3.975, 2.117], [4.43, 8.818, 6.931]]}}, "structure_relaxed_by_dft": {"cubic_cell_side_angstrom": 10.908, "positions_angstrom": {"Ge": [[5.441, 5.926, 3.017], [7.58, 6.7, 0.928], [1.384, 0.78, 2.774], [9.068, 3.752, 8.912], [0.385, 1.363, 5.576], [9.823, 9.011, 6.804], [5.79, 0.277, 9.135], [3.302, 5.042, 0.942], [5.07, 8.422, 10.544], [6.553, 6.764, 5.755], [0.483, 10.467, 9.191], [2.928, 5.759, 5.997]], "Hf": [[5.872, 3.756, 7.325], [6.078, 3.471, 10.674], [8.416, 8.874, 9.766], [2.851, 4.318, 8.681], [6.582, 0.433, 1.367], [4.15, 10.062, 3.774], [1.252, 8.221, 2.503]], "O": [[9.574, 5.664, 5.703], [5.474, 10.124, 10.657], [0.772, 6.773, 9.13], [6.321, 4.395, 3.16], [10.774, 7.824, 5.982], [5.531, 1.409, 2.843], [1.115, 7.434, 0.676], [5.981, 1.546, 7.784], [8.564, 6.114, 2.368], [10.137, 8.581, 2.943], [7.8, 7.552, 4.706], [5.52, 9.017, 5.034], [1.829, 9.428, 8.887], [8.215, 2.774, 3.806], [0.416, 3.039, 4.957], [1.057, 0.995, 9.931], [9.995, 4.161, 0.822], [4.805, 2.66, 5.78], [9.968, 4.548, 3.548], [1.016, 10.225, 1.798], [3.121, 2.457, 8.31], [9.206, 7.927, 8.086], [4.926, 4.089, 9.131], [1.082, 4.073, 9.853], [5.817, 9.828, 2.597], [1.694, 1.07, 6.603], [4.246, 8.053, 8.988], [8.155, 10.781, 2.788], [0.282, 0.372, 4.121], [9.065, 7.377, 0.169], [4.42, 10.57, 8.16], [6.698, 7.689, 10.42], [5.161, 6.393, 4.683], [3.836, 5.951, 2.326], [1.604, 4.847, 1.395], [0.747, 6.469, 3.422], [10.074, 1.23, 1.322], [10.243, 9.684, 10.325], [3.015, 0.715, 3.297], [7.343, 10.372, 8.559], [9.64, 1.563, 6.165], [3.696, 10.424, 5.741], [7.211, 5.011, 0.512], [5.901, 1.465, 10.444], [6.957, 5.167, 6.327], [4.104, 4.969, 7.047], [1.579, 5.259, 7.147], [6.232, 7.165, 2.022], [9.582, 2.31, 9.679], [6.108, 7.714, 7.132], [8.574, 9.868, 5.912], [7.362, 2.469, 1.184], [3.649, 8.211, 0.607], [9.538, 5.424, 9.319], [2.872, 8.675, 3.448], [2.599, 4.843, 4.561], [9.925, 3.974, 7.387], [4.372, 3.696, 0.812], [7.484, 2.777, 6.244], [6.734, 0.514, 5.147], [10.38, 10.445, 7.713], [1.251, 2.45, 2.174], [3.052, 7.471, 6.299], [3.123, 5.761, 10.238], [7.326, 3.693, 8.901], [7.992, 10.142, 0.387]], "Zr": [[9.286, 3.61, 5.402], [0.23, 2.455, 0.104], [2.363, 7.819, 9.907], [0.093, 5.737, 10.82], [7.811, 0.792, 6.797], [7.249, 9.6, 4.198], [3.711, 1.224, 6.878], [10.55, 6.06, 7.5], [6.219, 2.486, 4.257], [9.69, 6.737, 3.963], [1.097, 4.319, 3.371], [9.711, 10.271, 1.563], [8.385, 3.952, 2.113], [4.415, 8.8, 6.896]]}}, "run_times": ["melt and quench on the learned potential PET-MAD-S 1.6 (with VASP's single points, to correct its pressure), 6 runs (99 to 102 atoms): 3,666 to 9,493 s each on 4 vCPUs (AMD EPYC, Intel Xeon).", "r²SCAN+rVV10 relaxation in VASP, 6 runs (99 to 102 atoms): 424 to 1,247 s each on 16 vCPUs (AMD EPYC, Intel Xeon).", "r²SCAN response to a field in VASP, 4 runs (99 to 102 atoms): 1,141 to 6,872 s each on 16 vCPUs (AMD EPYC, Intel Xeon).", "r²SCAN+rVV10 force constants in VASP, 4 runs (99 to 102 atoms): 877 to 1,560 s each on 16 vCPUs (AMD EPYC, Intel Xeon).", "r²SCAN+rVV10 elastic constants in VASP, 6 runs (99 to 102 atoms): 1,392 to 6,627 s each on 16 vCPUs (AMD EPYC, Intel Xeon).", "HSE06 levels in VASP, 4 runs (99 to 102 atoms): 247 to 586 s each on 16 vCPUs (AMD EPYC, Intel Xeon).", "r²SCAN optical spectrum in VASP, 4 runs (99 to 102 atoms): 805 to 1,052 s each on 16 vCPUs (AMD EPYC)."]}